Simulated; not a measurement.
{"formula": "TaCu4Zn5", "space_group": "P4/mmm", "property": "optical response and colour of a metal", "method": {"name": "r²SCAN", "program": "dft", "known_error": "In our tests on 21 metals, its reflectance near 633 nm missed the measured one by 4 percentage points in the median, but by 19 to 28 in copper, TiN and AuAl₂, and in an earlier test by 38 in VN."}, "notes": ["The spectrum is that of independent particles, without local fields or spin–orbit coupling. The free electrons' damping isn't calculated, but taken as 0.1 eV. The transitions between bands are smeared by 0.1 eV, and their lifetimes, which would smooth peaks and dips, are left out.", "A reflectance is a flat surface's at normal incidence, and the colour is that of its mirror reflection in daylight. They and ε are means over polarisations. The film is free-standing and has that mean ε, and the sunlight is AM1.5G. The sphere is far smaller than the wavelength, and a value for a range is a mean over photon energy. The dip is the lowest clear local minimum from 390 to 750 nm, and its place is only rough.", "r²SCAN puts the filled d bands of Cu too high, so any transitions from them begin too low, in a true metal by some tenths of an eV.", "The lowest plasmon is taken as the first energy at which ε₁ rises through zero with an ε₂ under 2, or under 5 if that zero is sharp. The strongest peak of energy loss can lie far higher. Over 8 eV ε₁ often grazes zero, so the plasmon can be many eV wide, and another zero could have counted. Its energy hasn't been tested against measurement."], "structure": {"cell": {"a": 2.851, "c": 16.102}, "sites": [["Ta", "1a", 0, 0, 0], ["Cu", "2g", 0, 0, 0.2152], ["Cu", "2g", 0, 0, 0.4057], ["Zn", "1d", 0.5, 0.5, 0.5], ["Zn", "2h", 0.5, 0.5, 0.1209], ["Zn", "2h", 0.5, 0.5, 0.31]], "relaxed_in": "r²SCAN", "starting_structure": "a calculated one from the Alexandria database"}, "values": {"unscreened_plasma_energy_of_free_electrons_eV": 6.61, "least_unscreened_plasma_energy_over_polarisations_eV": 4.85, "polarisation_of_plasmon_and_onset": "across c", "lowest_plasmon_eV": 15.19, "interband_onset_eV": null, "reflectance_percent": {"450 nm": 48, "550 nm": 52, "633 nm": 67, "650 nm": 71}, "permittivity_at_633_nm": {"ε1": -9.0, "ε2": 8.6}, "dip_in_reflectance": {"wavelength_nm": 410, "reflectance_percent": 44}, "interband_ε2": {"0.5 eV": 120, "0.75 eV": 62, "1 eV": 33, "1.25 eV": 21, "1.5 eV": 12, "2 eV": 8.1, "3 eV": 11, "5 eV": 7.1}, "plasmonic_quality_−ε1/ε2_at_633_nm": 1.1, "colour_CIELAB": {"L*": 78, "a*": 7, "b*": 7, "C*": 10}, "sunlight_absorbed_by_an_opaque_piece_percent": 28, "daylight_through_a_10_nm_film_percent": 38, "width_of_hyperbolic_range_eV": 0.0, "absorption_of_a_small_sphere_in_water_um2_per_um3": {"400 to 700 nm": 22, "700 to 1350 nm": 2.5}, "mean_interband_ε2_from_800_to_2500_nm": 44}, "ground_state": {"method": "r²SCAN", "program": "dft", "energy_above_hull_meV_per_atom": 23, "magnetic_order": "none"}, "notes_on_the_results": {"notes": ["The free electrons' plasma energy is 6.61 eV (7.3 across c and 4.9 along c). The plasmon is given for light polarised across c, where the crystal conducts best. That polarisation's ε₁ first rises through zero at 3.15 eV, but with an ε₂ of 11 that is too damped to count as a plasmon. The lowest zero that is sharp, or has little loss, is the plasmon at 15.19 eV.", "Up to 8 eV, the mean ε₂ of the transitions between bands has a local peak of 15 at 4.0 eV. For light polarised across c, the ε₂ of the transitions between bands is already over 1 at 0.3 eV, the lowest energy that is looked at, so no onset is given. A clear window, in which it stays under 1 just above the plasmon, is looked for only where the plasmon lies under 5 eV.", "The absorption of a small sphere of it in water has no strong, clear peak between 0.5 and 5 eV, but rises to 73 μm² per μm³ by 5 eV. The sphere's plasmon needs ε₁ near −3.5 and a small ε₂.", "From 3.21 eV to 3.91 eV, ε₁ is negative for one polarisation and positive for another, and that is the widest of several such stretches. But to count as hyperbolic it has to be larger in size than ε₂ in both, and no such range is 0.05 eV wide. Within that stretch it comes nearest at 3.44 eV, where ε is 1.3 + 12i across c and −3.1 + 15i along c."]}, "run_times": {"this_property": ["r²SCAN single point with independent-particle optics (10 atoms, 484 k-points, 242-point k-mesh for the optics, 124 bands, k·p interpolation between the k-points): 83 s on 4 vCPUs (AMD EPYC)."]}}